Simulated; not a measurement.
{"formula": "La3Nb8O24", "space_group": "C2/m", "property": "orbital make-up of the electronic states", "method": {"name": "r²SCAN, with Löwdin's projections of the states", "program": "our DFT code", "known_error": "In our tests on 61 crystals, our DFT code and VASP agreed within 0.05 eV on a centre and 1 point on a share nine times in ten, but another choice of orbitals often changes a share by 10 to 60% of itself, and typically moves a centre by 0.1 eV, or by 0.3 for an early metal's d and 0.7 for a metal's p."}, "notes": ["Our DFT code projects the states on free atoms' orbitals, made orthogonal by Löwdin's method, and our own script averages over energy, so counts and shares are approximate.", "A shell's centre is the mean energy of the middle 80% of its filled states, over all its element's atoms, and its marks are the means around their 10% and 90% points. Its count includes its share of the bonds, so a formally empty shell has one too.", "What a shell has below the lowest energy that is counted, as in the 2s bands of N, O and F, is left out, so its count can be short.", "Energies are from the Fermi level, and states are counted down to −12 eV. A shell may have gaps between its marks, so its centre is a mean and needn't be a level. Weight in a distant band can pull a mark far out, and the centre too.", "Densities of states are of both spins, and are converged to about 5%, except beside narrow peaks and in dips. Those at the Fermi level are averaged over about 0.1 eV, so beside a steep edge they take in its tail.", "The rest of the states lies in shells that aren't named, such as most elements' outer s, or in no orbital, as between the atoms. Most metals' empty p shells aren't projected on, so their neighbours' counts and shares take in part of that weight.", "The d shell of La is wide enough to take in part of the neighbours' states, so its weight in the filled states and at the Fermi level can be too high.", "The f shell of La is empty in the free atom, so its count is mixed in from other states, and its weight in the filled states and at the Fermi level depends much on the projection."], "caution": "The crystal's structure or ground state is in some doubt; see the notes after the results.", "structure": {"cell": {"a": 15.712, "b": 7.836, "c": 8.886, "beta": 116.19}, "sites": [["La", "2a", 0, 0, 0], ["La", "4i", 0.2478, 0, -0.0004], ["Nb", "8j", 0.0581, 0.2539, 0.7392], ["Nb", "8j", 0.1882, 0.2529, 0.2607], ["O", "4f", 0.25, 0.25, 0.5], ["O", "4h", 0, 0.2662, 0.5], ["O", "4i", 0.0658, 0, 0.7561], ["O", "4i", 0.1862, 0, 0.2387], ["O", "4i", 0.315, 0, 0.7775], ["O", "4i", 0.4245, 0, 0.2172], ["O", "8j", 0.0579, 0.2398, 0.232], ["O", "8j", 0.1279, 0.2232, -0.0002], ["O", "8j", 0.1943, 0.2498, 0.7769]], "relaxed_in": "r²SCAN", "starting_structure": "a calculated one from the Materials Project"}, "values": {"filled_shells": {"La 5d": {"electrons_per_atom": 1.1, "centre_eV": -5.56, "lower_mark_eV": -7.4, "upper_mark_eV": -3.7}, "La 4f": {"electrons_per_atom": 0.2, "centre_eV": -4.39, "lower_mark_eV": -6.5, "upper_mark_eV": -3.1}, "Nb 4d": {"electrons_per_atom": 2.5, "centre_eV": -6.54, "lower_mark_eV": -8.0, "upper_mark_eV": -4.0}, "O 2p": {"electrons_per_atom": 4.8, "centre_eV": -5.15, "lower_mark_eV": -7.4, "upper_mark_eV": -3.4}}, "states_at_the_fermi_level_per_eV_per_atom": 0.081, "mean_states_per_eV_per_atom_in_ranges_from_the_fermi_level": {"−1.5 to 0 eV": 0.019, "−0.3 to 0 eV": 0.07, "0 to 0.3 eV": 0.2, "0 to 1.5 eV": 0.38}, "shares_at_the_fermi_level_percent": {"Nb 4d": 86, "O 2p": 10, "La 4f": 2, "La 5d": 1, "the rest": 1}, "states_at_the_fermi_level_per_eV_per_atom_of_its_element": {"La 5d": 0.012, "La 4f": 0.014, "Nb 4d": 0.3, "O 2p": 0.011}}, "ground_state": {"method": "r²SCAN", "program": "our DFT code", "energy_above_hull_meV_per_atom": 12, "magnetic_order": "none"}, "notes_on_the_results": {"notes": ["Within 1.5 eV of the Fermi level the density of states, per eV and atom and averaged over about 0.1 eV, is highest (0.53) at the upper end of that range. Unaveraged, it is under 0.002, as in a gap or a very light band, from about −2.83 to −0.48 eV.", "The remaining notes are on the crystal's structure and ground state.", "The ground state's Fermi level lies about 0.5 eV above a gap of about 2.3 eV, with 1 electron between them for every 35 atoms. A functional without exact exchange, or a high symmetry, can spread out a carrier that the real crystal traps."]}, "run_times": {"this_property": ["Our DFT code, r²SCAN single point with density of states (35 atoms, 5×5×5 k-mesh, 900-point k-mesh for the density of states): 3.0 min on 16 vCPUs (AMD EPYC)."]}}